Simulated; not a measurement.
{"formula": "WS2", "space_group": "P6_3/mmc", "property": "point defect", "of": {"defect": "P on S's site"}, "method": {"name": "r²SCAN+rVV10 supercell at one k-point, searched from several starting structures in PBEsol, corrected for its size, and set against HSE06's band edges", "program": "VASP 6.6.1, with our DFT code for the band edges and the permittivity, and pydefect 0.10.1 for the correction", "known_error": "Twenty-four acceptors' levels were 0.26 eV from measured ones on average, and mostly too deep; formation energies were 0.5 eV off for Schottky and Frenkel pairs, nearly all in halides, and a like calculation of neutral oxygen vacancies was 0.8 eV off."}, "notes": ["Charges from +1 to −1 were calculated, in a supercell of 54 atoms whose images lie 9.5 Å apart. There, at one mean-value k-point, away from Γ, VASP relaxed six defect structures with PBEsol, and then, with r²SCAN+rVV10, the best at each charge that the defect held. A relaxation stops, often at its first step in the second functional, once it is predicted to gain under 4 meV more in the first or 8 meV in the second, and that gain is counted. One that runs out of steps may have up to 50 meV left. The size correction (after Kumagai and Oba) uses a static permittivity of 5.2 to 13.2 by axis.", "Only the nearest neighbours are listed, so longer bonds may be left out.", "The remaining notes are on the crystal's structure and ground state.", "A crystal with this formula and space group has been made, but this one began from another, predicted structure, and needn't have the same arrangement of atoms.", "The gap in r²SCAN+rVV10 is typically 20 to 30% too narrow, by our tests."], "caution": "Some of these results are doubtful; see the notes after them.", "values": {"host_band_gap_eV": 1.66, "stable_charges": [0, -1], "transition_levels": [{"charges": "0/-1", "above_valence_band_eV": 0.1, "below_conduction_band_eV": 1.56, "kind": "shallow acceptor"}], "formation_energy_with_fermi_level_at_valence_band_top_eV": {"0": 1.26, "-1": 1.36}, "formation_energy_with_fermi_level_in_mid_gap_eV": 0.53, "growth_for_these_energies": {"favours_the_defect": "most", "chemical_potentials_from_elements_at_0_K_eV": {"P": -0.38, "S": -1.11}, "in_equilibrium_with": ["solid WP₂ from our own calculations"]}}, "structure": {"cell": {"a": 3.173, "c": 12.623}, "sites": [["W", "2b", 0, 0, 0.25], ["S", "4f", "1/3", "2/3", 0.1263]], "relaxed_in": "r²SCAN+rVV10", "starting_structure": "a calculated one from the Open Quantum Materials Database"}, "ground_state": {"method": "r²SCAN+rVV10", "program": "our DFT code", "energy_above_hull_meV_per_atom": 6, "magnetic_order": "none"}, "notes_on_the_results": {"notes": ["Aligned by the mean electrostatic potential, HSE06's valence-band top lies 0.23 eV below r²SCAN+rVV10's, and its conduction-band bottom 0.19 eV above r²SCAN+rVV10's, whose gap is 1.23 eV with the supercell's settings. These values leave out spin–orbit coupling, which narrows the ground state's gap by 0.06 eV. Unless it is said below, a deep level stays put while those edges move, so its depth changes by that edge's shift.", "The level (0/−1) is shallow: no deeper state of its hole was found by a search that began in PBEsol, and a hydrogen-like model with a calculated band mass of 0.7 free-electron masses binds it by roughly 0.1 eV.", "At a charge of −1, it has 3 W at 2.45 Å, where S had 3 W at 2.41 Å.", "With the Fermi level at the valence-band top, the formation energy is 1.49 eV at a charge of +1. By these runs that charge is never stable, and in a larger cell the defect may not keep it.", "With the Fermi level less than 0.30 eV below the conduction-band bottom its energy is below zero, so it would form until it had pushed the Fermi level back.", "The remaining notes are on the crystal's structure and ground state.", "The crystal lies 6 meV per atom above another structure of this formula, a measured one (COD 9012191) in space group P6_3/mmc too but with its atoms arranged differently."]}, "run_times": {"this_property": ["Our DFT code, r²SCAN single point, 2 runs (6 atoms): 3 s (98 k-points) and 4 s (432 k-points) on 4 vCPUs (AMD EPYC).", "Our DFT code, r²SCAN single point with band energies, 4 runs (6 atoms): from 3 s (98 k-points, bands at 14 k-points) to 6 s (243 k-points, bands at 4 k-points) on 4 vCPUs (AMD EPYC), summing to 19 s.", "Our DFT code, HSE06 single point with band energies (6 atoms, 243 k-points, bands at 4 k-points): 52 s on 16 vCPUs (AMD EPYC).", "Our DFT code, r²SCAN DFPT Γ-point phonons, permittivity and Born charges with their ground state (6 atoms, 243 k-points, further k-points of its own for the field's response): 17 s on 16 vCPUs (AMD EPYC).", "pydefect, finite-size charge corrections, 6 runs: 2 to 3 s each on 4 vCPUs (AMD EPYC), summing to 16 s.", "Its runs, timed or not, include those on the perfect crystal, and any on an element, but not those behind its hull of competing phases."]}}